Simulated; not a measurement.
{"material": "amorphous Pr₀.₇Ga₀.₃O₁.₅ on Ge", "family": "amorphous insulators on silicon, germanium and other cubic channels", "design": {"channel": "Ge", "host": "Pr", "guest": "Ga", "share": 0.3, "nitrogen": 0}, "what": "band alignment of amorphous Pr₀.₇Ga₀.₃O₁.₅ and Ge(001), as the mean of 10 stacks", "method": "A stack is periodic, with two abrupt interfaces on Ge(001), and has no native oxide, interlayer, hydrogen or fixed charge. The insulator has just enough extra anions to take the electrons of the faces' cut bonds. The insulator was melted and quenched between the faces by the learned potential PET-MAD, with every mass set to 25 u, under restraints that keep the channel whole, its back bonds free of anions, the anions apart and the film unpolarised. Then r²SCAN relaxed it for up to about eight steps at one k-point, with the channel's inner planes held, and lined up the two sides by the potentials at their atoms. The insulator's edges are medians over 6 cells of the glass alone, which PET-MAD quenched and r²SCAN relaxed. They are from PBE0 with 1/ε∞ of exact exchange, in one snapshot of PET-MAD's zero-point and 300 K vibrations. The channel's edges are HSE06's at r²SCAN's lattice, with the valence edge raised as spin–orbit coupling raises r²SCAN's. The code is our DFT code, but for the channel's lattice and spin–orbit shift and the glass's ε∞, which are VASP's. The optical permittivity is from r²SCAN in VASP.", "check_against_measurements": {"summary": "This method failed its check, against internal photoemission from one group on 12 channels and photoemission from seven groups on silicon. Between channels, a change in the insulator's conduction edge over the channel's valence edge was 0.68 eV off (root mean square), where 0.5 was allowed and predicting no change gives 0.70. A change of insulator was 0.69 eV off for electrons, against 0.64, and 0.87 for holes, against 0.92. Without silica, both were about twice as far off as predicting no change. Against internal photoemission, the conduction edges of insulators other than silica lay 0.5 eV too low on silicon, on average, and 0.5 eV too high on germanium. Barriers for holes were 0.7 eV too high on average, and Al₂O₃'s and HfO₂'s on silicon 0.9 to 2.3 eV too high. Nine of the alloy channels weren't compared, SiGe among them. The channel's gap, which the barrier for electrons subtracts, is unchecked, as are the density, the permittivity and the bonds.", "properties": {}}, "known_limit": "Where our DFT code holds a lanthanide's 4f shell in the core, it uses pslibrary's PAW files with an added f projector. That projector was set by agreement with VASP, so a repeat in VASP isn't wholly independent.", "caveats": ["The potential feels no long-range field, and it sets where the ions near the interface end up, and so the interface's dipole. Melting eight pairs again in r²SCAN moved their mean barriers by up to 0.7 eV, and the standard errors leave that out.", "A stack has a gap if r²SCAN gives it over 0.3 eV at its one k-point. The others are averaged in, and the mean is unsound if they are the majority.", "The learned potential treated Pr as La. DFT has Pr with its 4f shell in the core, so the edges leave out any 4f levels.", "By our own rule, a cell is partly crystallised if its cations' strongest Bragg peak is over half a perfect crystal's. Glassy ones have 0.15 to 0.4 of it, and some lie between.", "The hybrid's gaps of these glasses can miss those of real films by about 2 eV either way. Silica's is 9.9 eV against a measured 8.9 (Afanas'ev and Stesmans, 2000)."], "percent_of_stacks_with_a_gap": 80.0, "channel_gap_ev": 0.618, "values": {"electron_barrier_ev": 2.487, "hole_barrier_ev": 2.048, "insulator_gap_ev": 5.153, "density_g_cm3": 5.974, "optical_permittivity": 3.87}, "standard_errors_of_sampling": {"electron_barrier_ev": 0.125, "hole_barrier_ev": 0.139, "insulator_gap_ev": 0.074, "density_g_cm3": 0.049, "optical_permittivity": 0.024}, "standard_deviation_between_stacks_ev": 0.389, "with_the_glass_edges_from": {"r2scan": {"electron_barrier_ev": 1.91, "hole_barrier_ev": 1.057}, "hse06": {"electron_barrier_ev": 2.217, "hole_barrier_ev": 1.739}, "dielectric_dependent_pbe0_at_rest": {"electron_barrier_ev": 2.576, "hole_barrier_ev": 2.167}}, "partly_crystallised_but_counted_with_the_rest": {"stacks": "0 of 10", "cells_of_the_glass": "0 of 6"}, "definitions": "The barrier for holes is the channel's valence edge less the insulator's, and that for electrons is the insulator's conduction edge less the channel's. By our own rule, the glass's valence edge passes over one filled level for every 20 anions, which in oxides usually puts it 0.2 to 0.7 eV under the highest, and with nitrogen can put it further. Its conduction edge passes over up to as many empty levels that are spread over fewer than ten atoms.", "run_times": ["r²SCAN and HSE06 on the channel's crystal in our DFT code (8 atoms): 44 s on 16 vCPUs (Intel Xeon).", "melt, quench and vibrations of the glass with PET-MAD, 6 runs (100 atoms): 1,234 to 2,004 s each on 4 vCPUs (AMD EPYC, Intel Xeon).", "r²SCAN relaxation of the glass in our DFT code, 6 runs (100 atoms): 270 to 1,003 s each on 16 vCPUs (AMD EPYC, Intel Xeon).", "levels of the glass in our DFT code, once with HSE06 and twice with dielectric-dependent PBE0, 6 runs (100 atoms): 258 to 734 s each on 16 vCPUs (AMD EPYC, Intel Xeon).", "melt and quench of the insulator on the channel with PET-MAD, 10 runs (229 atoms): 833 to 2,059 s each on 16 vCPUs (AMD EPYC, Intel Xeon).", "r²SCAN relaxation of the stack in our DFT code, 10 runs (229 atoms): 389 to 681 s each on 16 vCPUs (AMD EPYC, Intel Xeon)."]}